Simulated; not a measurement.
{"formula": "Ba3V2O8", "space_group": "R-3m", "property": "point defect", "of": {"defect": "V vacancy"}, "method": {"name": "r²SCAN supercell at one k-point, searched from several starting structures in PBEsol, relaxed in VASP, given its energies by single points in our DFT code, corrected for its size, and set against HSE06's band edges", "program": "VASP 6.6.1 for the supercells' structures, with our DFT code for their energies, our DFT code for the band edges and the permittivity, our DFT code for the search for higher spins, and pydefect 0.10.1 for the correction", "known_error": "This sort of defect wasn't checked systematically, but donors' levels deeper than 0.1 eV were 0.4 eV from measured ones on average, and anion vacancies' 0.6 eV; formation energies were 0.5 eV off for Schottky and Frenkel pairs, nearly all in halides, and a like calculation of neutral oxygen vacancies was 0.8 eV off. All those tests but the oxygen vacancies' had VASP's energies for the supercells, and not our DFT code's. For those energies the cells weren't relaxed again in our DFT code, which would usually change the energies only slightly. A capture's relaxation and emission peak are more sensitive to that."}, "notes": ["Charges from +3 to −5 were calculated, in a supercell of 52 atoms whose images lie 9.8 Å apart. There, at one mean-value k-point, away from Γ, VASP relaxed 63 defect structures with PBEsol, and then, with r²SCAN, the best at each charge that the defect held. A relaxation stops, often at its first step in the second functional, once it is predicted to gain under 4 meV more in the first or 8 meV in the second, and that gain is counted. One that runs out of steps may have up to 50 meV left. The size correction (after Kumagai and Oba) uses a static permittivity of 10 to 24 by axis.", "The remaining notes are on the crystal's structure and ground state.", "In our tests on thirteen oxides of pentavalent V, the gap in r²SCAN was from 13% narrower than the measured one to 30% wider, and more often wider."], "caution": "Some of these results are doubtful; see the notes after them.", "structure": {"cell": {"a": 5.79, "c": 21.344}, "sites": [["Ba", "3a", 0, 0, 0], ["Ba", "6c", 0, 0, 0.2051], ["V", "6c", 0, 0, 0.4072], ["O", "6c", 0, 0, 0.3276], ["O", "18h", 0.161, 0.839, 0.5657]], "relaxed_in": "r²SCAN", "starting_structure": "a measured one from the Crystallography Open Database"}, "values": {"host_band_gap_eV": 5.38, "stable_charges": null, "transition_levels": [{"charges": "+3/+2", "above_valence_band_eV": null, "below_conduction_band_eV": null}, {"charges": "+2/+1", "above_valence_band_eV": 2.14, "below_conduction_band_eV": 3.25}, {"charges": "+1/0", "above_valence_band_eV": 3.04, "below_conduction_band_eV": 2.34}, {"charges": "0/-1", "above_valence_band_eV": 3.12, "below_conduction_band_eV": 2.26}, {"charges": "-1/-2", "above_valence_band_eV": 3.44, "below_conduction_band_eV": 1.94}, {"charges": "-2/-3", "above_valence_band_eV": null, "below_conduction_band_eV": null}, {"charges": "-3/-5", "above_valence_band_eV": 3.85, "below_conduction_band_eV": 1.53}], "formation_energy_with_fermi_level_at_valence_band_top_eV": {"+3": null, "+2": -1.14, "+1": 1.0, "0": 4.04, "-1": 7.16, "-2": 10.6, "-3": null, "-4": 18.36, "-5": 22.06}, "formation_energy_with_fermi_level_in_mid_gap_eV": 3.69, "growth_for_these_energies": {"favours_the_defect": "most", "chemical_potentials_from_elements_at_0_K_eV": {"V": -9.42}, "in_equilibrium_with": ["O₂ gas at 1000 K and 1 bar", "solid BaO from the Materials Project"]}, "opposite_growth": {"chemical_potentials_from_elements_at_0_K_eV": {"V": -0.04}, "in_equilibrium_with": ["solid Ba₂VO₄ from the Materials Project", "solid Ba₈V₇O₂₂ from the Materials Project"], "adds_to_formation_energy_eV": 9.38}, "unpaired_electrons": {"+3": null, "+2": 1, "+1": 0, "0": 1, "-1": 0, "-2": 1, "-3": 0, "-5": 0}}, "ground_state": {"method": "r²SCAN", "program": "our DFT code", "energy_above_hull_meV_per_atom": 0, "magnetic_order": "none"}, "notes_on_the_results": {"notes": ["Aligned by the mean electrostatic potential, HSE06's valence-band top lies 0.71 eV below r²SCAN's, and its conduction-band bottom 0.54 eV above r²SCAN's, whose gap is 4.14 eV with the supercell's settings. Unless it is said below, a deep level stays put while those edges move, so its depth changes by that edge's shift.", "The formation energies and levels are from single points in our DFT code with r²SCAN, at the same k-point, on the structures that VASP relaxed: the perfect cell's and the defect's at charges of +3, +2, +1, 0, −1, −2, −3, −4 and −5. The elements' energies are our DFT code's too, as the chemical potentials are. The structures, the spins, the orbitals that decide which states count and the relaxation that follows a capture are VASP's. So are r²SCAN's own gap and band edges above, and the energy by which the perfect crystal traps a carrier, which therefore compares only roughly with the energies here.", "The level (−3/−5) takes more than one electron at once (negative U), and there the charge −4 lies 0.14 eV higher.", "At a charge of −5, its 4 nearest O (at first 1.71 Å away) move about 0.35 Å outwards. At a charge of −3, one O atom nearby moves 1.0 Å, and then has 1 O at 1.51 Å, while one other O atom moves 0.6 Å. At a charge of −2, with one unpaired electron and 91% of the atoms' spin on two O, one O atom nearby moves 1.4 Å, and then has 1 O at 1.36 Å. At a charge of −1, one O atom nearby moves 1.5 Å, into the empty site, and then has 2 O at 1.47 Å, while one other O atom moves 0.8 Å. At a charge of 0, with one unpaired electron and 71% of the atoms' spin on two O, one O atom nearby moves 1.8 Å, into the empty site, and then has 1 O at 1.42 Å, while one other O atom moves 1.8 Å, and 4 atoms have between them formed 2 O–O bonds of 1.43 Å.", "Where a closed shell's last filled and first empty orbitals lay close in energy and were at least partly localised, our DFT code relaxed it in r²SCAN both without spin and as a triplet. For the charge of +3, where they lay 0.16 eV apart, the triplet was then relaxed in VASP too, and there it lies 0.37 eV lower than the closed shell, and so takes its place. The same test on that triplet gave a quintet, which was then relaxed in VASP too, and there it lies 0.13 eV lower than the triplet, and so takes its place. So the spin at +3 is unsure in r²SCAN. No state with opposed spins and no net moment was sought.", "At a charge of −3 or above, the vacancy's holes can bond the anions around it in many ways. So further starting structures brought those anions together, or moved one towards the empty site. The most promising new structures, if any, were also relaxed in r²SCAN, and count where it finds them clearly lower. A still lower one isn't ruled out. At a charge of −5 the correction for the cell's size is 4.1 eV. It takes the charge as a point, and hasn't been tested here at so high a charge, so what rests on that state is less sure than usual.", "This method gives each carrier all of its band edge's move from r²SCAN to HSE06, or none of it, though a carrier may really take a part. Carriers that several atoms near the defect share are given none, which may leave the calculated state too low at a charge of +3 and +2. So the energy at a charge of +3 turns on that, and isn't settled. That leaves the list of stable charges and the level (+3/+2) unsettled.", "Where this defect's charge is +3, an atom has left its site, or a carrier lies some way off, so the defect has no clear centre. The size correction's point charge is then put at whichever of several places, among the defect's parts, makes the correction largest. One point charge describes so extended a defect only roughly, so that energy and its levels are less sure.", "These numbers aren't settled, and are only for information. The charges that came out stable are +3, +2, +1, 0, −1, −2, −3 and −5. With the Fermi level at the valence-band top, the formation energy came out at −2.14 eV at a charge of +3. Counted from the valence-band top, the runs put the level (+3/+2) at 1.00 eV.", "O₂ is taken as no richer than at 1000 K and 1 bar, and all else is at 0 K. With the Fermi level less than 0.57 eV above the valence-band top, or near enough to the conduction-band bottom, its energy may be below zero, and if so it would form until it had pushed the Fermi level back.", "The size correction reaches 4.1 eV, so the energy at a charge of −3, −4 and −5 is less sure. By this method, the last hole at a charge of +3 is bound hardly more deeply, if at all, than one that traps itself in the perfect crystal, which gains 0.68 eV with its self-interaction avoided. So it may belong or pass to the host, and that charge may not be stable. The charge 0 is stable by only 0.04 eV, which is within this method's error, so it may not be stable at all. Its structure at a charge of +3, +2 and +1 isn't described here, and may differ by bonds that are broken or made. Only the nearest neighbours are listed, so longer bonds may be left out. In such a compound of V, HSE06's gap may be too wide as well as too narrow, and the levels' depths err with it. The edges' error also passes into the formation energies of charged states, and of those with a shallow or localised carrier.", "At one or more charges, the potentials at the distant atoms, on which the correction for the supercell's size is aligned, disagree among themselves. So that correction is unusually uncertain there, and the values that it's likeliest to spoil aren't given."]}, "run_times": {"this_property": ["Our DFT code, r²SCAN single point, 11 runs: from 11 s (52 atoms, 1 k-point) to 70 s (51 atoms, 1 k-point, spin-polarised, charged cell) on 4 vCPUs (Intel Xeon), summing to 7.1 min.", "Our DFT code, HSE06 single point with band energies (13 atoms, 25 k-points, bands at 3 k-points): 24 s on 16 vCPUs (AMD EPYC).", "Our DFT code, r²SCAN single point with band energies (13 atoms, 108 k-points, bands at 4 k-points): 6 s on 4 vCPUs (AMD EPYC).", "Our DFT code, r²SCAN DFPT Γ-point phonons, permittivity and Born charges with their ground state (13 atoms, 4×4×4 k-mesh, further k-points of its own for the field's response): 41 s on 4 vCPUs (AMD EPYC 9R45).", "pydefect, finite-size charge corrections, 77 runs: 2 to 4 s each on 4 vCPUs, summing to 2.9 min.", "Our DFT code, r²SCAN relaxation of a supercell's atoms, to compare its spins, 4 runs (51 atoms, 1 k-point): from 73 s (5 steps) to 3.8 min (spin-polarised, 7 steps) on 4 vCPUs (Intel Xeon), summing to 8.6 min.", "Its runs, timed or not, include those on the perfect crystal, and any on an element, but not those behind its hull of competing phases."]}}